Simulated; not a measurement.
{"formula": "V5MnRu2", "space_group": "I4/mmm", "property": "magnetic ordering temperature, exchange couplings and magnons", "method": {"name": "r²SCAN linear response, with a classical Monte Carlo", "program": "The DFT code and UppASD 6.0.2"}, "notes": ["The spins are turned slightly, with all the electrons free to relax, and the energy is mapped on E = −Σ J e·e over pairs of unit vectors, so a positive J favours parallel spins.", "The Curie–Weiss temperature is much rougher than an ordering temperature, and can have the wrong sign where couplings compete.", "A coupling's neighbours are the number of such pairs that an atom of its first site has, on average.", "An element's sites are numbered as they come in the structure.", "The remaining notes are on the crystal's structure and ground state.", "r²SCAN can give a metal moments that are too large, or that the real one lacks, and can choose the wrong order."], "caution": "Some of these results are doubtful; see the notes after them.", "structure": {"cell": {"a": 4.177, "c": 11.885}, "sites": [["V", "2a", 0, 0, 0], ["V", "8g", 0, 0.5, 0.1213], ["Mn", "2b", 0, 0, 0.5], ["Ru", "4e", 0, 0, 0.2509]], "relaxed_in": "r²SCAN", "starting_structure": "a calculated one from the Alexandria database"}, "values": {"curie_temperature_K": 551, "mean_field_temperature_K": 830, "curie_weiss_temperature_K": -1570, "model_keeps_the_order": true, "magnon_bandwidth_meV": 667, "mean_spins_with_what_they_induce_μB": {"V1": 0.77, "V2": 0.47, "Mn": 1.15}, "chief_couplings": [{"pair": "V1–V2", "distance_Å": 2.54, "neighbours": 8, "spins": "opposed", "J_meV": -32.7}, {"pair": "V2–Mn", "distance_Å": 2.54, "neighbours": 2, "spins": "opposed", "J_meV": -55.2}, {"pair": "V2–Mn", "distance_Å": 4.89, "neighbours": 4, "spins": "opposed", "J_meV": -3.8}, {"pair": "V2–V2", "distance_Å": 2.88, "neighbours": 1, "spins": "parallel", "J_meV": -12.8}, {"pair": "V2–V2", "distance_Å": 2.95, "neighbours": 4, "spins": "parallel", "J_meV": -6.5}, {"pair": "V2–V2", "distance_Å": 3.06, "neighbours": 1, "spins": "parallel", "J_meV": 2.1}, {"pair": "V2–V2", "distance_Å": 5.08, "neighbours": 2, "spins": "parallel", "J_meV": -6.2}, {"pair": "V2–V2", "distance_Å": 5.08, "neighbours": 2, "spins": "parallel", "J_meV": -3.2}, {"pair": "V1–Mn", "distance_Å": 2.95, "neighbours": 4, "spins": "parallel", "J_meV": -10.8}, {"pair": "Mn–Mn", "distance_Å": 4.18, "neighbours": 4, "spins": "parallel", "J_meV": -20.2}]}, "ground_state": {"method": "r²SCAN", "program": "dft", "energy_above_hull_meV_per_atom": 35, "magnetic_order": "ferrimagnetic"}, "notes_on_the_results": {"notes": ["In this calculation it is a metal. The moment on Ru (0.22 μB) counts as induced, and not as a spin. Induced moments are by Hirshfeld's partitioning.", "All of one atom's couplings add up to: V1 +257, V2 +133, Mn +395 meV. In such a sum each counts as positive where it favours this order. The model fades them out between 12 and 24 Å, and each sum is of the faded ones, though the chief couplings are given whole. In the model, parallel spins lie 290 meV per spin above this order, with the structure held.", "In the model this order is stable against every small turn, so no spiral, canting or other order lies lower.", "Moments this small change their size as they turn, which the model leaves out, so the temperatures may be wrong by a factor of two or more. Couplings that oppose this order cancel 38% of those that favour it. The Monte Carlo's figure is sensitive to errors in that share.", "The magnons are from linear spin-wave theory without anisotropy, and long waves travel at 220 km/s. The higher magnons would be broadened by the electrons' spin flips. The model holds these small moments at a fixed size, so its magnons may be far off.", "The response is on a k-mesh of 864 points, with a smearing of 0.1 eV.", "A metal's distant couplings converge slowly. In our test on 142 metals of up to 16 atoms, by the force theorem, a k-mesh 1.5 times as fine, with the couplings faded out by 36 Å, changed the mean-field temperature by a median 1%. It changed those stiffnesses and magnon speeds that we would give as values by a median 3%, and one in ten by over 14%, and it reversed the order's stability against small turns in 9 of the metals."]}, "run_times": {"this_property": ["r²SCAN single point (8 atoms, 147 k-points, spin-polarised, light settings): 8 s on 4 vCPUs (AMD EPYC).", "r²SCAN single point with exchange couplings (8 atoms, 864 k-points, spin-polarised): 3.9 min on 8 vCPUs (Intel Xeon).", "UppASD, classical Heisenberg Monte Carlo temperature scan with the model's ground state and spin waves (6 spins and 10,100 couplings per cell, supercells of some thousands of spins): 16 min on 4 vCPUs (AMD EPYC).", "Together these used 97 vCPU-minutes."]}}